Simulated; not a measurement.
{"formula": "Y4GaSb", "space_group": "C2/c", "property": "magnetic ground state among collinear orders", "method": {"name": "r²SCAN", "program": "dft", "known_error": "On metals with no moment on V to Ni or in an f shell in our tests, it told rightly whether a magnet has a net moment or is an antiferromagnet in 4 of 7, gave moments to 7 of 18 that have no magnetic order, and made weak magnets' moments several times too large. Its competing phases and elements may have used any of our builds. Put on one zero, their energies agreed within 0.13 meV per atom in nine of ten, but about one magnetic run in fifty ended in another state."}, "notes": ["The moments are spins alone, and a site's is that within a sphere whose radius is about 0.4 of its atom's shortest bond.", "A label such as Y1 counts that element's sites, in the structure's order.", "The values with spin–orbit coupling rest on a further run, with no atom moved and the spins started along c. All the others leave it out.", "The polarisation is averaged over about 0.1 eV.", "r²SCAN can give a metal moments that are too large, or that the real one lacks, and can choose the wrong order."], "caution": "Some of these results are doubtful; see the notes after them.", "values": {"magnetic_order": "ferromagnetic", "kind_of_order_is_decided_in_this_method": true, "net_moment_μB_per_formula_unit": 2.57, "magnetisation_T": 0.17, "site_moments_μB": {"Y1": 0.26, "Y2": 0.26, "Ga": -0.05, "Sb": -0.05}, "spin_polarisation_at_fermi_level_percent": 22, "with_spin_orbit": {"sizes_of_spin_moments_μB": {"Y": 0.26}, "net_spin_moment_μB_per_formula_unit": 2.55}, "without_it_on_the_same_k_points": {"sizes_of_spin_moments_μB": {"Y": 0.26}, "net_spin_moment_μB_per_formula_unit": 2.55}, "list_of_orders": [{"order": "parallel spins", "energy_meV_per_magnetic_atom": 0}, {"order": "spins opposed in all of the Y1–Y1 pairs at 5.25 Å (0.2 μB on only half of the Y)", "energy_meV_per_magnetic_atom": 13.9}, {"order": "no moments", "energy_meV_per_magnetic_atom": 26}]}, "structure": {"cell": {"a": 9.088, "b": 13.577, "c": 6.38, "beta": 119.56}, "sites": [["Y", "8f", 0.1162, 0.1809, 0.0844], ["Y", "8f", 0.2057, 0.4279, 0.2962], ["Ga", "4e", 0, 1.0002, 0.25], ["Sb", "4e", 0, 0.6238, 0.25]], "relaxed_in": "r²SCAN", "starting_structure": "a calculated one from the Alexandria database"}, "ground_state": {"method": "r²SCAN", "program": "dft", "energy_above_hull_meV_per_atom": 88}, "notes_on_the_results": {"notes": ["By their coarse meshes of k-points, the list's energies can be several meV off.", "This is the lowest state found from 17 collinear starts. The list's distances and energies, per Y, are from rougher runs with fewer k-points, on the structure relaxed from parallel spins. With the two compared states relaxed and with the full k-points, the best other state lies 8.8 meV per Y higher.", "The best other state, which lay at +26 meV per Y in the rougher runs, has relaxed into a structure that differs from the ground state's by a strain of up to 2.9% and shifts of up to 0.10 Å. A start with parallel spins that is relaxed from there reaches no clearly lower form."]}}